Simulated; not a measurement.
{"series": "On SnF₄(001), MCl₄ hands one Cl to one Sn atom, and leaves with one of the surface's halogen atoms", "what_changes": "the central atom M", "about": "These values are gathered from the members' own records, and the series may have further members that aren't given here. A pair of members is compared in the methods that have both. The methods disagree on it if two put it in opposite orders, each by more than any stated margin, and it's otherwise too close to tell if one is within that margin. Signs are counted likewise. A percentage is null where the mean size is within the margin. Agreement between methods doesn't show that they're right.", "quantities": [{"quantity": "the barrier from the lowest earlier minimum on the surface to the saddle, in eV", "methods_and_checks": ["A model of a step in thermal atomic layer etching. Materials and reagents are varied systematically, so this pair needn't be a known or workable etch. A star marks what is bound to the surface. Each gas is the one written molecule, though some would condense or form dimers, as those of Al and Ga do strongly. Plane-wave PAW DFT on slabs in the DFT code, with no zero-point terms. A learned potential proposed the structures, r²SCAN+rVV10 converged them, and any other method is a single point on those. This sort missed our check against the temperatures at which chlorosilanes begin to exchange Cl for F on fluoride powders, which tests only an order. Over 14 cases, the path's highest point over the free reagent in r²SCAN+rVV10 put 16 of 22 like pairs (73%) in the measured order, where the mark was 75% and chance gives 50%. No other reagent or sort of surface was tested. Si(CH₃)₄, which doesn't react, lay above SiCl₄ on 5 of the 5 fluorides that have both values, where the mark was 5 of 6. No single step's measured barrier was found. RPBE has no dispersion term, so can put a state that dispersion binds, as it does a large adsorbed molecule, far too high. The methods' agreement is therefore also counted without it. A search with twice the effort and another seed led DFT to a highest saddle or a product over 0.1 eV lower in 8 of 28 repeated cases (by up to 1.19 eV), and to another sort of outcome in 3. On bare oxides alone, it found a lower one in 4 of 7. "], "members": [{"member": "Ge", "note": "F* + GeCl₄ → Cl* + GeFCl₃. Ge goes to a terminal F of the same Sn atom.", "r²SCAN+rVV10": 0.92, "HSE06-D3(BJ)": 1.01, "rev-vdW-DF2": 0.84, "RPBE": 1.1, "ωB97M-V": 1.0}, {"member": "Si", "note": "F* + SiCl₄ → Cl* + SiFCl₃. Si goes to a terminal F of the same Sn atom.", "r²SCAN+rVV10": 1.01, "HSE06-D3(BJ)": 1.09, "rev-vdW-DF2": 0.96, "RPBE": 1.32, "ωB97M-V": 1.05}, {"member": "Ti", "note": "F* + TiCl₄ → Cl* + TiFCl₃. Ti goes to a terminal F of the same Sn atom.", "r²SCAN+rVV10": 0.3, "HSE06-D3(BJ)": 0.36, "rev-vdW-DF2": 0.27, "RPBE": 0.41, "ωB97M-V": 0.34}], "agreement": {"margin": 0.03, "all methods but RPBE": {"on_each_member's_sign": {"agree": 3, "disagree": 0}, "on_each_pair's_order": {"agree": 3, "disagree": 0}}, "all methods": {"on_each_member's_sign": {"agree": 3, "disagree": 0}, "on_each_pair's_order": {"agree": 3, "disagree": 0}}, "HSE06-D3(BJ) against r²SCAN+rVV10": {"on_each_member's_sign": {"agree": 3, "disagree": 0}, "on_each_pair's_order": {"agree": 3, "disagree": 0}, "mean_difference": 0.0767, "mean_absolute_difference_as_percent_of_the_mean_size": 10.3, "mean_absolute_difference_in_changes_between_members_as_percent_of_their_mean_size": 4.2}, "rev-vdW-DF2 against r²SCAN+rVV10": {"on_each_member's_sign": {"agree": 3, "disagree": 0}, "on_each_pair's_order": {"agree": 3, "disagree": 0}, "mean_difference": -0.0533, "mean_absolute_difference_as_percent_of_the_mean_size": 7.2, "mean_absolute_difference_in_changes_between_members_as_percent_of_their_mean_size": 7.0}, "ωB97M-V against r²SCAN+rVV10": {"on_each_member's_sign": {"agree": 3, "disagree": 0}, "on_each_pair's_order": {"agree": 3, "disagree": 0}, "mean_difference": 0.0533, "mean_absolute_difference_as_percent_of_the_mean_size": 7.2, "mean_absolute_difference_in_changes_between_members_as_percent_of_their_mean_size": 5.6}, "RPBE against r²SCAN+rVV10": {"on_each_member's_sign": {"agree": 3, "disagree": 0}, "on_each_pair's_order": {"agree": 3, "disagree": 0}, "mean_difference": 0.2, "mean_absolute_difference_as_percent_of_the_mean_size": 26.9, "mean_absolute_difference_in_changes_between_members_as_percent_of_their_mean_size": 28.2}}}, {"quantity": "the largest rise on the whole way from the reactants to the products, any desorption included, in eV", "methods_and_checks": ["A model of a step in thermal atomic layer etching. Materials and reagents are varied systematically, so this pair needn't be a known or workable etch. A star marks what is bound to the surface. Each gas is the one written molecule, though some would condense or form dimers, as those of Al and Ga do strongly. Plane-wave PAW DFT on slabs in the DFT code, with no zero-point terms. A learned potential proposed the structures, r²SCAN+rVV10 converged them, and any other method is a single point on those. This sort missed our check against the temperatures at which chlorosilanes begin to exchange Cl for F on fluoride powders, which tests only an order. Over 14 cases, the path's highest point over the free reagent in r²SCAN+rVV10 put 16 of 22 like pairs (73%) in the measured order, where the mark was 75% and chance gives 50%. No other reagent or sort of surface was tested. Si(CH₃)₄, which doesn't react, lay above SiCl₄ on 5 of the 5 fluorides that have both values, where the mark was 5 of 6. No single step's measured barrier was found. RPBE has no dispersion term, so can put a state that dispersion binds, as it does a large adsorbed molecule, far too high. The methods' agreement is therefore also counted without it. A search with twice the effort and another seed led DFT to a highest saddle or a product over 0.1 eV lower in 8 of 28 repeated cases (by up to 1.19 eV), and to another sort of outcome in 3. On bare oxides alone, it found a lower one in 4 of 7. "], "members": [{"member": "Ge", "note": "F* + GeCl₄ → Cl* + GeFCl₃. Ge goes to a terminal F of the same Sn atom.", "r²SCAN+rVV10": 0.92, "HSE06-D3(BJ)": 1.01, "rev-vdW-DF2": 0.84, "RPBE": 1.58, "ωB97M-V": 1.0}, {"member": "Si", "note": "F* + SiCl₄ → Cl* + SiFCl₃. Si goes to a terminal F of the same Sn atom.", "r²SCAN+rVV10": 1.01, "HSE06-D3(BJ)": 1.09, "rev-vdW-DF2": 0.96, "RPBE": 1.74, "ωB97M-V": 1.05}, {"member": "Ti", "note": "F* + TiCl₄ → Cl* + TiFCl₃. Ti goes to a terminal F of the same Sn atom.", "r²SCAN+rVV10": 0.6, "HSE06-D3(BJ)": 0.51, "rev-vdW-DF2": 0.36, "RPBE": 1.01, "ωB97M-V": 0.56}], "agreement": {"margin": 0.03, "all methods but RPBE": {"on_each_member's_sign": {"agree": 3, "disagree": 0}, "on_each_pair's_order": {"agree": 3, "disagree": 0}}, "all methods": {"on_each_member's_sign": {"agree": 3, "disagree": 0}, "on_each_pair's_order": {"agree": 3, "disagree": 0}}, "HSE06-D3(BJ) against r²SCAN+rVV10": {"on_each_member's_sign": {"agree": 3, "disagree": 0}, "on_each_pair's_order": {"agree": 3, "disagree": 0}, "mean_difference": 0.0267, "mean_absolute_difference_as_percent_of_the_mean_size": 10.3, "mean_absolute_difference_in_changes_between_members_as_percent_of_their_mean_size": 43.9}, "rev-vdW-DF2 against r²SCAN+rVV10": {"on_each_member's_sign": {"agree": 3, "disagree": 0}, "on_each_pair's_order": {"agree": 3, "disagree": 0}, "mean_difference": -0.123, "mean_absolute_difference_as_percent_of_the_mean_size": 14.6, "mean_absolute_difference_in_changes_between_members_as_percent_of_their_mean_size": 46.3}, "ωB97M-V against r²SCAN+rVV10": {"on_each_member's_sign": {"agree": 3, "disagree": 0}, "on_each_pair's_order": {"agree": 3, "disagree": 0}, "mean_difference": 0.0267, "mean_absolute_difference_as_percent_of_the_mean_size": 6.3, "mean_absolute_difference_in_changes_between_members_as_percent_of_their_mean_size": 29.3}, "RPBE against r²SCAN+rVV10": {"on_each_member's_sign": {"agree": 3, "disagree": 0}, "on_each_pair's_order": {"agree": 3, "disagree": 0}, "mean_difference": 0.6, "mean_absolute_difference_as_percent_of_the_mean_size": 71.1, "mean_absolute_difference_in_changes_between_members_as_percent_of_their_mean_size": 78.0}}}, {"quantity": "the saddle's energy from the gas, in eV", "methods_and_checks": ["A model of a step in thermal atomic layer etching. Materials and reagents are varied systematically, so this pair needn't be a known or workable etch. A star marks what is bound to the surface. Each gas is the one written molecule, though some would condense or form dimers, as those of Al and Ga do strongly. Plane-wave PAW DFT on slabs in the DFT code, with no zero-point terms. A learned potential proposed the structures, r²SCAN+rVV10 converged them, and any other method is a single point on those. This sort missed our check against the temperatures at which chlorosilanes begin to exchange Cl for F on fluoride powders, which tests only an order. Over 14 cases, the path's highest point over the free reagent in r²SCAN+rVV10 put 16 of 22 like pairs (73%) in the measured order, where the mark was 75% and chance gives 50%. No other reagent or sort of surface was tested. Si(CH₃)₄, which doesn't react, lay above SiCl₄ on 5 of the 5 fluorides that have both values, where the mark was 5 of 6. No single step's measured barrier was found. RPBE has no dispersion term, so can put a state that dispersion binds, as it does a large adsorbed molecule, far too high. The methods' agreement is therefore also counted without it. A search with twice the effort and another seed led DFT to a highest saddle or a product over 0.1 eV lower in 8 of 28 repeated cases (by up to 1.19 eV), and to another sort of outcome in 3. On bare oxides alone, it found a lower one in 4 of 7. "], "members": [{"member": "Ge", "note": "F* + GeCl₄ → Cl* + GeFCl₃. Ge goes to a terminal F of the same Sn atom.", "r²SCAN+rVV10": 0.51, "HSE06-D3(BJ)": 0.66, "rev-vdW-DF2": 0.58, "RPBE": 1.58, "ωB97M-V": 0.59}, {"member": "Si", "note": "F* + SiCl₄ → Cl* + SiFCl₃. Si goes to a terminal F of the same Sn atom.", "r²SCAN+rVV10": 0.65, "HSE06-D3(BJ)": 0.76, "rev-vdW-DF2": 0.72, "RPBE": 1.74, "ωB97M-V": 0.7}, {"member": "Ti", "note": "F* + TiCl₄ → Cl* + TiFCl₃. Ti goes to a terminal F of the same Sn atom.", "r²SCAN+rVV10": -0.16, "HSE06-D3(BJ)": -0.04, "rev-vdW-DF2": 0.02, "RPBE": 1.01, "ωB97M-V": -0.1}], "agreement": {"margin": 0.03, "all methods but RPBE": {"on_each_member's_sign": {"agree": 2, "disagree": 0, "too_close_to_tell": 1}, "on_each_pair's_order": {"agree": 3, "disagree": 0}}, "all methods": {"on_each_member's_sign": {"agree": 2, "disagree": 1}, "on_each_pair's_order": {"agree": 3, "disagree": 0}}, "HSE06-D3(BJ) against r²SCAN+rVV10": {"on_each_member's_sign": {"agree": 3, "disagree": 0}, "on_each_pair's_order": {"agree": 3, "disagree": 0}, "mean_difference": 0.127, "mean_absolute_difference_as_percent_of_the_mean_size": 28.8, "mean_absolute_difference_in_changes_between_members_as_percent_of_their_mean_size": 4.9}, "rev-vdW-DF2 against r²SCAN+rVV10": {"on_each_member's_sign": {"agree": 2, "disagree": 0, "too_close_to_tell": 1}, "on_each_pair's_order": {"agree": 3, "disagree": 0}, "mean_difference": 0.107, "mean_absolute_difference_as_percent_of_the_mean_size": 24.2, "mean_absolute_difference_in_changes_between_members_as_percent_of_their_mean_size": 13.6}, "ωB97M-V against r²SCAN+rVV10": {"on_each_member's_sign": {"agree": 3, "disagree": 0}, "on_each_pair's_order": {"agree": 3, "disagree": 0}, "mean_difference": 0.0633, "mean_absolute_difference_as_percent_of_the_mean_size": 14.4, "mean_absolute_difference_in_changes_between_members_as_percent_of_their_mean_size": 3.7}, "RPBE against r²SCAN+rVV10": {"on_each_member's_sign": {"agree": 2, "disagree": 1}, "on_each_pair's_order": {"agree": 3, "disagree": 0}, "mean_difference": 1.11, "mean_absolute_difference_as_percent_of_the_mean_size": 252.3, "mean_absolute_difference_in_changes_between_members_as_percent_of_their_mean_size": 12.3}}}, {"quantity": "the adsorption energy, in eV", "methods_and_checks": ["A model of a step in thermal atomic layer etching. Materials and reagents are varied systematically, so this pair needn't be a known or workable etch. A star marks what is bound to the surface. Each gas is the one written molecule, though some would condense or form dimers, as those of Al and Ga do strongly. Plane-wave PAW DFT on slabs in the DFT code, with no zero-point terms. A learned potential proposed the structures, r²SCAN+rVV10 converged them, and any other method is a single point on those. This sort missed our check against the temperatures at which chlorosilanes begin to exchange Cl for F on fluoride powders, which tests only an order. Over 14 cases, the path's highest point over the free reagent in r²SCAN+rVV10 put 16 of 22 like pairs (73%) in the measured order, where the mark was 75% and chance gives 50%. No other reagent or sort of surface was tested. Si(CH₃)₄, which doesn't react, lay above SiCl₄ on 5 of the 5 fluorides that have both values, where the mark was 5 of 6. No single step's measured barrier was found. RPBE has no dispersion term, so can put a state that dispersion binds, as it does a large adsorbed molecule, far too high. The methods' agreement is therefore also counted without it. A search with twice the effort and another seed led DFT to a highest saddle or a product over 0.1 eV lower in 8 of 28 repeated cases (by up to 1.19 eV), and to another sort of outcome in 3. On bare oxides alone, it found a lower one in 4 of 7. "], "members": [{"member": "Ge", "note": "F* + GeCl₄ → Cl* + GeFCl₃.", "r²SCAN+rVV10": -0.41, "HSE06-D3(BJ)": -0.36, "rev-vdW-DF2": -0.26, "RPBE": 0.48, "ωB97M-V": -0.4}, {"member": "Si", "note": "F* + SiCl₄ → Cl* + SiFCl₃.", "r²SCAN+rVV10": -0.36, "HSE06-D3(BJ)": -0.33, "rev-vdW-DF2": -0.23, "RPBE": 0.42, "ωB97M-V": -0.35}, {"member": "Ti", "note": "F* + TiCl₄ → Cl* + TiFCl₃.", "r²SCAN+rVV10": -0.46, "HSE06-D3(BJ)": -0.4, "rev-vdW-DF2": -0.25, "RPBE": 0.6, "ωB97M-V": -0.45}], "agreement": {"margin": 0.03, "all methods but RPBE": {"on_each_member's_sign": {"agree": 3, "disagree": 0}, "on_each_pair's_order": {"agree": 0, "disagree": 0, "too_close_to_tell": 3}}, "all methods": {"on_each_member's_sign": {"agree": 0, "disagree": 3}, "on_each_pair's_order": {"agree": 0, "disagree": 3}}, "HSE06-D3(BJ) against r²SCAN+rVV10": {"on_each_member's_sign": {"agree": 3, "disagree": 0}, "on_each_pair's_order": {"agree": 2, "disagree": 0, "too_close_to_tell": 1}, "mean_difference": 0.0467, "mean_absolute_difference_as_percent_of_the_mean_size": 11.4, "mean_absolute_difference_in_changes_between_members_as_percent_of_their_mean_size": 30.0}, "rev-vdW-DF2 against r²SCAN+rVV10": {"on_each_member's_sign": {"agree": 3, "disagree": 0}, "on_each_pair's_order": {"agree": 0, "disagree": 0, "too_close_to_tell": 3}, "mean_difference": 0.163, "mean_absolute_difference_as_percent_of_the_mean_size": 39.8, "mean_absolute_difference_in_changes_between_members_as_percent_of_their_mean_size": 80.0}, "ωB97M-V against r²SCAN+rVV10": {"on_each_member's_sign": {"agree": 3, "disagree": 0}, "on_each_pair's_order": {"agree": 3, "disagree": 0}, "mean_difference": 0.01, "mean_absolute_difference_as_percent_of_the_mean_size": 2.4, "mean_absolute_difference_in_changes_between_members_as_percent_of_their_mean_size": 0.0}, "RPBE against r²SCAN+rVV10": {"on_each_member's_sign": {"agree": 0, "disagree": 3}, "on_each_pair's_order": {"agree": 0, "disagree": 3}, "mean_difference": 0.91, "mean_absolute_difference_as_percent_of_the_mean_size": 222.0, "mean_absolute_difference_in_changes_between_members_as_percent_of_their_mean_size": 280.0}}}, {"quantity": "the reaction energy, in eV", "methods_and_checks": ["A model of a step in thermal atomic layer etching. Materials and reagents are varied systematically, so this pair needn't be a known or workable etch. A star marks what is bound to the surface. Each gas is the one written molecule, though some would condense or form dimers, as those of Al and Ga do strongly. Plane-wave PAW DFT on slabs in the DFT code, with no zero-point terms. A learned potential proposed the structures, r²SCAN+rVV10 converged them, and any other method is a single point on those. This sort missed our check against the temperatures at which chlorosilanes begin to exchange Cl for F on fluoride powders, which tests only an order. Over 14 cases, the path's highest point over the free reagent in r²SCAN+rVV10 put 16 of 22 like pairs (73%) in the measured order, where the mark was 75% and chance gives 50%. No other reagent or sort of surface was tested. Si(CH₃)₄, which doesn't react, lay above SiCl₄ on 5 of the 5 fluorides that have both values, where the mark was 5 of 6. No single step's measured barrier was found. RPBE has no dispersion term, so can put a state that dispersion binds, as it does a large adsorbed molecule, far too high. The methods' agreement is therefore also counted without it. A search with twice the effort and another seed led DFT to a highest saddle or a product over 0.1 eV lower in 8 of 28 repeated cases (by up to 1.19 eV), and to another sort of outcome in 3. On bare oxides alone, it found a lower one in 4 of 7. "], "members": [{"member": "Ge", "note": "F* + GeCl₄ → Cl* + GeFCl₃.", "r²SCAN+rVV10": -0.22, "HSE06-D3(BJ)": -0.26, "rev-vdW-DF2": -0.21, "RPBE": -0.12, "ωB97M-V": -0.26}, {"member": "Si", "note": "F* + SiCl₄ → Cl* + SiFCl₃.", "r²SCAN+rVV10": -0.84, "HSE06-D3(BJ)": -0.86, "rev-vdW-DF2": -0.81, "RPBE": -0.67, "ωB97M-V": -0.88}, {"member": "Ti", "note": "F* + TiCl₄ → Cl* + TiFCl₃.", "r²SCAN+rVV10": -0.51, "HSE06-D3(BJ)": -0.57, "rev-vdW-DF2": -0.54, "RPBE": -0.46, "ωB97M-V": -0.6}], "agreement": {"margin": 0.03, "all methods but RPBE": {"on_each_member's_sign": {"agree": 3, "disagree": 0}, "on_each_pair's_order": {"agree": 3, "disagree": 0}}, "all methods": {"on_each_member's_sign": {"agree": 3, "disagree": 0}, "on_each_pair's_order": {"agree": 3, "disagree": 0}}, "HSE06-D3(BJ) against r²SCAN+rVV10": {"on_each_member's_sign": {"agree": 3, "disagree": 0}, "on_each_pair's_order": {"agree": 3, "disagree": 0}, "mean_difference": -0.04, "mean_absolute_difference_as_percent_of_the_mean_size": 7.6, "mean_absolute_difference_in_changes_between_members_as_percent_of_their_mean_size": 6.5}, "rev-vdW-DF2 against r²SCAN+rVV10": {"on_each_member's_sign": {"agree": 3, "disagree": 0}, "on_each_pair's_order": {"agree": 3, "disagree": 0}, "mean_difference": 0.00333, "mean_absolute_difference_as_percent_of_the_mean_size": 4.5, "mean_absolute_difference_in_changes_between_members_as_percent_of_their_mean_size": 9.7}, "ωB97M-V against r²SCAN+rVV10": {"on_each_member's_sign": {"agree": 3, "disagree": 0}, "on_each_pair's_order": {"agree": 3, "disagree": 0}, "mean_difference": -0.0567, "mean_absolute_difference_as_percent_of_the_mean_size": 10.8, "mean_absolute_difference_in_changes_between_members_as_percent_of_their_mean_size": 8.1}, "RPBE against r²SCAN+rVV10": {"on_each_member's_sign": {"agree": 3, "disagree": 0}, "on_each_pair's_order": {"agree": 3, "disagree": 0}, "mean_difference": 0.107, "mean_absolute_difference_as_percent_of_the_mean_size": 20.4, "mean_absolute_difference_in_changes_between_members_as_percent_of_their_mean_size": 19.4}}}]}